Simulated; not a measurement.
{"fragment": "SiHI", "formula": "SiHI", "face": "IrSi(011)", "about": "Part of a network of reactions for the thermal atomic layer deposition of IrSi on itself. The slab was cut from the crystal at rev-vdW-DF2's lattice (a = 5.556, b = 3.295, c = 6.265 Å), and is 7.4 Å thick, with its lowest 50% of atoms held and Si outermost. In rev-vdW-DF2 it had the lowest surface energy, by only 1 to 3%, of 38 endings of 9 low-index faces that aren't polar, each in its smallest cell, at chemical potentials midway between those of the film's equilibria with its two neighbouring solids. In rev-vdW-DF2's tests of this slab with Cl, CO and an adatom, a finer k-mesh than the energies' moved an energy of adsorption by up to 0.03 eV (1.6%), and more held layers by 0.07 eV (4.1%), where the percentages are of those energies' mean size.", "method": "Plane-wave PAW DFT. rev-vdW-DF2 made the structures and vibrations, from starts that learned potentials proposed, and r²SCAN+rVV10, optB88-vdW and RPBE are single points on those structures. optB88-vdW is close kin to rev-vdW-DF2, so their agreement shows little, and RPBE has no dispersion, so it binds large fragments too weakly. A star marks what is adsorbed. Each fragment is alone in its cell on a clean face, where a film that grows is crowded and rough. Energies are electronic, with no zero-point energy unless they say so. The slab is Ir48Si48, with its lowest 48 atoms held, in a cell of 1.57 nm² by 22.5 Å, with a dipole correction. Its k-mesh is 2×2 shifted for structures and 2×2 shifted for energies, which are extrapolated from a Gaussian smearing of 0.2 eV. Each energy had a search for lower electronic states. rev-vdW-DF2's also tested for a magnet, and the other methods have spin only where it found one. Free molecules and solids were relaxed in rev-vdW-DF2 too, in cells and meshes of their own, and each method has one cutoff for them and the slab. Atoms count as bonded within 1.22 times the sum of their covalent radii plus 0.1 Å, and hollows of different stacking aren't told apart. Wavenumbers are with the slab held still, so by the reduced mass the stretch of a bond to one of its atoms is too low, by up to about half where that atom is much the lighter.", "search": "The learned potential PET-MAD relaxed 40 starts, which were made by docking it at random sites. It then tried 16 changes to the lowest. Another learned potential relaxed 96 more starts. DFT relaxed 5 of the proposed structures.", "known_errors": ["Against 9 binding energies of H, O and small molecules on Ru, Rh and Ir, derived from measurements, the mean absolute error was 0.33 eV (29% of the mean size) in rev-vdW-DF2, 0.49 (43%) in r²SCAN+rVV10, 0.33 (29%) in optB88-vdW and 0.29 (25%) in RPBE. In rev-vdW-DF2, all of them were too strong. RPBE's error is mostly that of NH₃ and two alkanes, which it binds too weakly or not at all. In rev-vdW-DF2, 7 differences between them of over 0.2 eV (0.61 on average) were 25% off, and 100% had the right sign. So rev-vdW-DF2 missed our pass mark (0.2 eV and 25%, with differences under 50% off and 85% right in sign). Trends between faces are barely tested. No measured case had a halogen, a precursor or a large ligand, or was on Mo or a compound.", "A random 75 early fragments were searched again, about three times as hard and from another seed. In rev-vdW-DF2 that found a state over 0.1 eV lower (3% of a mean formation energy) in 6 of them, by at most 0.8 eV. The larger ones among them had had about 50 to 65 starts on PET-MAD, where later ones have 112."], "first_starts_that_became_something_else_on_PET-MAD": {"SiI* + H*": 5, "H* + I* + Si*": 4, "SiH* + I*": 4}, "formation_energy_eV": {"reaction": "SiH4(g) + HI(g) → SiHI* + 2 H2(g)", "rev-vdW-DF2": -2.48, "r²SCAN+rVV10": -2.71, "optB88-vdW": -2.38, "RPBE": -1.73, "range": "0.98 eV, 42% of their mean size (0.33 eV without RPBE)", "signs": "agree"}, "in_rev-vdW-DF2": {"bonded": "Si to 2 Ir; I to 1 Si", "bonds_to_the_slab_Å": {"Si1–Ir(s)": [2.33, 2.33], "I3–Si(s)": [2.77]}, "own_bonds_Å": {"Si1–H2": 1.5, "Si1–I3": 2.64}, "bader_charge_e": 0.68, "bader_charges_e": {"Si1": 1.68, "H2": -0.62, "I3": -0.38}, "work_function_eV": {"clean": 4.95, "with_it": 4.75}, "d_band_centre_of_the_bonded_atoms_when_clean_eV": -2.1, "largest_move_of_a_slab_atom_Å": 0.25, "wavenumbers_cm-1": "33 47 93 220 277 382 524 689 2114", "poses_and_their_eV_above_it_on_the_structures_mesh": [["Si to 2 Ir; I to 1 Si", 0.0], ["Si to 2 Ir", 0.15], ["Si to 2 Ir; I to 1 Si", 0.16], ["Si to 2 Ir and 1 Si; I to 1 Si", 0.47]], "structure_Å": "Si1 0.00 0.00 1.29; H2 0.61 0.82 2.38; I3 -2.04 -0.91 2.69; Ir(s) -0.86 0.77 -0.73; Ir(s) 1.17 -1.18 -0.35; Si(s) -2.84 -0.43 0.08"}, "run_times": ["a search for a fragment's poses with the learned potential PET-MAD (99 atoms): 186 s on 16 vCPUs (AMD EPYC).", "relaxations with a learned potential, and not DFT (99 atoms): 11 s on one shared H100.", "rev-vdW-DF2 relaxation of a slab, 6 runs (96 to 99 atoms): 55 to 224 s each on 16 vCPUs (AMD EPYC, Intel Xeon).", "rev-vdW-DF2 single point on a slab, with a search for lower electronic states, 3 runs (96 to 99 atoms): 24 to 289 s each on 16 vCPUs (AMD EPYC).", "r²SCAN+rVV10 single point on a slab, with a search for lower electronic states, 2 runs (96 to 99 atoms): 126 to 127 s each on 16 vCPUs (AMD EPYC).", "optB88-vdW single point on a slab, with a search for lower electronic states, 2 runs (96 to 99 atoms): 24 to 31 s each on 16 vCPUs (AMD EPYC).", "RPBE single point on a slab, with a search for lower electronic states, 2 runs (96 to 99 atoms): 22 to 26 s each on 16 vCPUs (AMD EPYC).", "rev-vdW-DF2 force constants of an adsorbate by finite differences in the DFT code (99 atoms): 352 s on 16 vCPUs (AMD EPYC)."]}